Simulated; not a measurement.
{"formula": "CdOH", "space_group": "C2/m", "property": "band gap", "method": {"name": "HSE06, without phonons or spin–orbit coupling, but for the values that name the coupling", "program": "dft", "known_error": "In our tests on 31 oxides and halides of Zn, Cd, Ga, In, Ge, Sn or Sb, HSE06's gap was nearly always narrower than the measured one, by 0.55 eV on average."}, "notes": ["HSE06's band edges were sought on its k-mesh, at points where the ground state's bands lie at or near their edges, and where its own levels pointed to a narrower gap. So a place that symmetry doesn't fix is usually taken from those bands, and is only rough.", "Coordinates of k are in the reciprocal axes of the conventional cell."], "structure": {"cell": {"a": 11.684, "b": 3.547, "c": 4.276, "beta": 115.49}, "sites": [["Cd", "4i", 0.1027, 0, 0.2986], ["O", "4i", 0.3071, 0, 0.3416], ["H", "4i", 0.3209, 0, 0.1347]], "relaxed_in": "r²SCAN+rVV10", "starting_structure": "a calculated one from the Alexandria database"}, "values": {"band_gap_eV": 0.99, "gap_type": "indirect", "valence_top_at": "near k = (0.02, 0.46, −0.5)", "conduction_bottom_at": "zone-boundary point k = (1, 0, −0.5)", "least_direct_gap_eV": 2.83, "least_direct_gap_at": "zone-boundary point k = (1, 0, 0)", "band_gap_with_spin_orbit_eV": 0.99}, "ground_state": {"method": "r²SCAN+rVV10", "program": "dft", "energy_above_hull_meV_per_atom": 72, "band_gap_eV": 0.69, "magnetic_order": "none"}, "notes_on_the_results": {"notes": ["Spin–orbit coupling doesn't change the gap in r²SCAN on this structure, and so is taken not to change HSE06's."]}, "run_times": {"this_property": ["HSE06 single point with band energies (6 atoms, 243 k-points, bands at 4 k-points): 13 s on 16 vCPUs (Intel Xeon).", "r²SCAN single point, 2 runs (6 atoms): 7 s (120 k-points) and 10 s (540 k-points) on 4 vCPUs (Intel Xeon).", "r²SCAN single point with band energies (6 atoms, 288 k-points, bands at 467 k-points): 10 s on 16 vCPUs (Intel Xeon).", "r²SCAN single point with band energies, 2 runs (6 atoms, 288 k-points): 6 s (bands at 44 k-points) and 11 s (bands at 47 k-points) on 4 vCPUs (Intel Xeon).", "r²SCAN+SOC single point with band energies (6 atoms, 200 k-points, with a search for the band edges over many further k-points): 11 s on 16 vCPUs (Intel Xeon).", "Together these used 11 vCPU-minutes.", "Of these, the runs added for a study of the band edges with spin–orbit coupling (methods run: r²SCAN, r²SCAN+SOC) used 7.9 vCPU-minutes.", "A calculation may also rest on runs that weren't added for it."]}}